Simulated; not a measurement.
{"formula": "GdAuOSe", "space_group": "Cmme", "property": "effective masses", "method": {"name": "r²SCAN without spin–orbit coupling or phonons, as the bare bands' conductivity masses, averaged over each edge's carriers at 300 K", "program": "The DFT code and BoltzTraP2 26.3.1", "known_error": "We have no test on magnets, whose masses depend strongly on the functional."}, "notes": ["A carrier's mass is the harmonic mean over directions.", "The distance to the next band is the least at one k-point, among the states within 0.1 eV of the edge.", "Spin–orbit coupling on its heavy atoms can change the masses markedly.", "The moments are held in their order, which a real crystal may have lost at 300 K. Another order, even of nearly the same energy, can halve or double a heavy mass.", "Coordinates of k are in the reciprocal axes of the conventional cell.", "The remaining notes are on the crystal's structure and ground state.", "With spin–orbit coupling a gap in r²SCAN is usually too narrow, so it needn't be nearer the real one than the gap without.", "r²SCAN can choose the wrong magnetic order, or give one to a crystal that really has none."], "structure": {"cell": {"a": 5.643, "b": 5.679, "c": 9.57}, "sites": [["Gd", "4g", 0, 0.25, 0.3824], ["Au", "4e", 0.25, 0.25, 0], ["O", "4b", 0.25, 0, 0.5], ["Se", "4g", 0, 0.25, 0.7818]], "relaxed_in": "r²SCAN", "starting_structure": "a calculated one from the Open Quantum Materials Database"}, "values": {"electron_mass_mₑ": 0.86, "electron_masses_by_direction_mₑ": {"along a": 0.6, "along c": 0.9, "along b": 1.4}, "electron_density_of_states_mass_mₑ": 1.4, "effective_density_of_conduction_states_at_300_K_per_cm3": 4.3e+19, "conduction_bottom_at": "near k = (0.83, 0, 0)", "distance_to_the_next_conduction_band_of_its_spin_eV": 0.71, "hole_mass_mₑ": 0.39, "hole_masses_by_direction_mₑ": {"along b": 0.16, "along a": 0.84, "along c": 7.3}, "hole_density_of_states_mass_mₑ": 1.4, "effective_density_of_valence_states_at_300_K_per_cm3": 4.3e+19, "valence_top_at": "zone-boundary point k = (0, 0, 0.5)", "distance_to_the_next_valence_band_of_its_spin_eV": 0.82}, "ground_state": {"method": "r²SCAN", "program": "dft", "energy_above_hull_meV_per_atom": 41, "magnetic_order": "antiferromagnetic"}, "notes_on_the_results": {"notes": ["The remaining notes are on the crystal's structure and ground state.", "At its size, the gap in r²SCAN is typically 20 to 40% too narrow, by our tests, and can be under half the real one."]}, "run_times": {"this_property": ["r²SCAN single point with band energies, 6 runs (8 atoms, 256 k-points, spin-polarised): from 27 s (bands at 62 k-points) to 99 s (bands at 320 k-points) on 16 vCPUs (Intel Xeon), summing to 4.8 min.", "r²SCAN single point with band energies (8 atoms, 256 k-points, bands at 1 k-point, spin-polarised): 50 s on 4 vCPUs (Intel Xeon).", "BoltzTraP2, band interpolation and Boltzmann transport (8 atoms, 4 bands, 736 irreducible k-points): 25 s on 4 vCPUs (Intel Xeon).", "Together these used 82 vCPU-minutes."]}}